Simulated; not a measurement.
{"formula": "La2Mn3Cu9P7", "space_group": "P-6", "property": "magnetic moments under pressure", "method": {"name": "r²SCAN, from cells of slightly less and more volume with the shape and atoms relaxed, at 0 K", "program": "dft", "known_error": "In our tests of r²SCAN on three strongly magnetic metals, the net moment's fall with pressure was within 12% of the measured one in two of them, but three times too small in YFe₂, and in 29 crystals whose d ln m/d ln V was 1 or more, another meta-GGA found no magnetic order in half, and typically differed by a factor of two in the rest."}, "notes": ["The remaining notes are on the crystal's structure and ground state.", "r²SCAN can give a metal moments that are too large, or that the real one lacks, and can choose the wrong order."], "caution": "The crystal's structure or ground state is in some doubt; see the notes after the results.", "structure": {"cell": {"a": 9.596, "c": 3.894}, "sites": [["La", "1a", 0, 0, 0], ["La", "1d", "1/3", "2/3", 0.5], ["Mn", "3j", 0.4497, 0.212, 0], ["Cu", "3j", 0.0888, 0.7098, 0], ["Cu", "3k", 0.0345, 0.2811, 0.5], ["Cu", "3k", 0.5078, 0.4532, 0.5], ["P", "1f", "2/3", "1/3", 0.5], ["P", "3j", 0.076, 0.4464, 0], ["P", "3k", 0.2517, 0.2195, 0.5]], "relaxed_in": "r²SCAN", "starting_structure": "a measured one from the Crystallography Open Database"}, "values": {"log_moment_slope_with_log_volume": 0.39, "hydrostatic_bulk_modulus_GPa": 113}, "ground_state": {"method": "r²SCAN", "program": "dft", "energy_above_hull_meV_per_atom": 0, "magnetic_order": "ferrimagnetic", "kind_of_order_is_decided_in_this_method": false}, "notes_on_the_results": {"notes": ["With 2% less and more volume (steps of 0.02 in ln V), and the shape and atoms relaxed, in the same magnetic order, the pressure changes by +2.36 and −2.15 GPa, which is a bulk modulus of 113 GPa. Each 1% of volume changes a by 0.34% and c by 0.31%.", "The integral of the spin density's size, which is 0.66 μB per atom, changes by −0.81% when squeezed and by +0.75% when stretched, so d ln m/d ln V is 0.39. The net moment changes by −0.028 and +0.026 μB per formula unit.", "The remaining notes are on the crystal's structure and ground state.", "The magnetic order is undecided, since the lowest states are too close to rank with confidence.", "A non-collinear magnetic order, of which none was calculated, is likely to be lower.", "In its magnetic order, a distortion shifts atoms by up to 0.03 Å, which is averaged out in the structure that is given."]}, "run_times": {"this_property": ["r²SCAN relaxation in a fixed cell, 7 runs (21 atoms, 270 k-points, spin-polarised): from 2.5 min (2 steps) to 4.5 min (4 steps) on 16 vCPUs (AMD EPYC), summing to 24 min."]}}